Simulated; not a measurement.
{"formula": "RaGeO3", "space_group": "P2_12_12_1", "property": "electric field gradients and quadrupole couplings", "method": {"name": "r²SCAN", "program": "dft", "known_error": "In our tests on 74 crystals, 83 quadrupole couplings of various elements lay typically 10% from the measured ones, and within 25% four times in five, though small ones can be far off."}, "notes": ["The gradients are for atoms at rest. Vzz is the tensor's principal value of largest size. A coupling is the size of eQVzz/h, for the isotope's tabulated quadrupole moment Q (Stone, IAEA, INDC(NDS)-0833, 2021). A site's number counts its element's sites in the structure's order.", "We haven't compared a gradient at Ra with measurement, so the known error doesn't cover it.", "The values leave out spin–orbit coupling.", "The remaining notes are on the crystal's structure and ground state.", "Nearly all the compounds of Ra from which the hull is built are copies of like elements' compounds, so a missing competing phase is likelier than usual.", "The gap in r²SCAN is typically 20 to 30% too narrow, by our tests."], "caution": "Some of these results are doubtful; see the notes after them.", "structure": {"cell": {"a": 4.729, "b": 5.856, "c": 13.112}, "sites": [["Ra", "4a", 0.227, 0.1858, 0.3594], ["Ge", "4a", 0.1754, 0.8033, 0.5745], ["O", "4a", 0.2005, 0.2861, 0.951], ["O", "4a", 0.2427, 0.6124, 0.6713], ["O", "4a", 0.2396, 0.091, 0.5905]], "relaxed_in": "r²SCAN", "starting_structure": "a guess, made by putting other elements into another crystal's structure, with its cell estimated from like compounds, by learned potentials and a fit to DFT's volumes"}, "values": {"sites": {"Ra": {"Vzz_1e21_V_per_m2": 20.8, "asymmetry": 0.92}, "Ge": {"Vzz_1e21_V_per_m2": -11.6, "asymmetry": 0.81, "isotope": "73Ge", "quadrupole_coupling_size_MHz": 54.8, "highest_NQR_line_MHz": 8.62}, "O1": {"Vzz_1e21_V_per_m2": 8.87, "asymmetry": 0.75, "Vzz_axis": "at 25° to its shortest bond (to Ge)", "isotope": "17O", "quadrupole_coupling_size_MHz": 5.49, "highest_NQR_line_MHz": 1.51}, "O2": {"Vzz_1e21_V_per_m2": 9.95, "asymmetry": 0.08, "Vzz_axis": "towards a neighbouring Ge", "isotope": "17O", "quadrupole_coupling_size_MHz": 6.16, "highest_NQR_line_MHz": 1.85}, "O3": {"Vzz_1e21_V_per_m2": 9.12, "asymmetry": 0.21, "Vzz_axis": "towards a neighbouring Ge", "isotope": "17O", "quadrupole_coupling_size_MHz": 5.65, "highest_NQR_line_MHz": 1.68}}}, "ground_state": {"method": "r²SCAN", "program": "dft", "energy_above_hull_meV_per_atom": 5, "magnetic_order": "none"}, "notes_on_the_results": {"notes": ["By Löwdin's projections, O1's p orbital along the axis of Vzz holds 1.53 electrons, and the two across it 1.76 each on average; O2's p orbital along the axis of Vzz holds 1.52 electrons, and the two across it 1.76 each on average; O3's p orbital along the axis of Vzz holds 1.53 electrons, and the two across it 1.76 each on average. These counts move charge from anions to cations, so they compare only between sites with like neighbours, and to about 0.03 electron. In our tests such counts followed large changes of a gradient, but not always those of about 10%.", "Where the asymmetry is near 1, Vzz's sign and axis say little.", "The remaining notes are on the crystal's structure and ground state.", "The crystal lies 5 meV per atom above another structure of this formula, one built by analogy with a form of BaGeO₃, in space group C2/c."]}, "run_times": {"this_property": ["r²SCAN single point with electric field gradients (20 atoms, 120 k-points): 64 s on 4 vCPUs (Intel Xeon).", "r²SCAN single point (20 atoms, 120 k-points): 95 s on 4 vCPUs (Intel Xeon).", "Together these used 11 vCPU-minutes."]}}